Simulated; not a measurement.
{"formula": "Hf2Se3S", "space_group": "P-3m1", "property": "refractive index and optical absorption", "method": {"name": "r²SCAN+rVV10 by independent particles, moved to HSE06's gap, without excitons, local fields, phonons or spin–orbit coupling", "program": "dft", "known_error": "In our tests on 54 crystals with direct gaps over 1.2 eV, it missed the refractive index measured below the gap by 3% on average, while Abbe numbers were about a quarter too high, and absorption near the edge was often only half the measured."}, "notes": ["Local fields would lower the index and the absorption most for light polarised perpendicular to its layers. In our tests on four layered semiconductors, that index less the one within the layers was 0.2 to 0.6 too high, so a large birefringence may be half the real one, and a small one many times too small or of the wrong sign.", "The onsets share the error of HSE06's gap. In our tests on 150 semiconductors to which it gave 1 to 4 eV, HSE06 missed the measured gap by 0.3 eV on average, and was up to about 1 eV too narrow in ionic ones.", "The remaining notes are on the crystal's structure and ground state.", "With spin–orbit coupling a gap in r²SCAN+rVV10 is usually too narrow, so it needn't be nearer the real one than the gap without."], "caution": "Some of these results are doubtful; see the notes after them.", "structure": {"cell": {"a": 7.438, "c": 6.157}, "sites": [["Hf", "1a", 0, 0, 0], ["Hf", "3e", 0.5, 0, 0], ["Se", "6i", 0.1664, 0.8336, 0.2564], ["S", "2d", "1/3", "2/3", 0.7757]], "relaxed_in": "r²SCAN+rVV10", "starting_structure": "a calculated one from the Alexandria database"}, "values": {"refractive_index_at_long_wavelengths": 3.03, "electronic_permittivity": 9.18, "refractive_index_at_589_nm": 3.83, "refractive_index_at_589_nm_by_polarisation": {"across c": 4.08, "along c": 3.27}, "birefringence_at_long_wavelengths": 0.469, "birefringence_at_589_nm": 0.807, "abbe_number": null, "onset_of_direct_absorption_at_1_per_μm_eV": 1.58, "onset_above_band_gap_eV": 0.34, "onset_of_direct_absorption_at_10_per_μm_eV": 2.29, "direct_absorption_at_589_nm_per_μm": 1.4, "efficiency_of_an_ideal_solar_cell_0.5_μm_thick_by_direct_absorption_percent": 21.0}, "ground_state": {"method": "r²SCAN+rVV10", "program": "dft", "energy_above_hull_meV_per_atom": 3, "magnetic_order": "none"}, "notes_on_the_results": {"notes": ["Every transition is moved up by 0.40 eV, which makes the least direct gap 1.36 eV, as in HSE06. The band gap in HSE06 is 1.23 eV, and without phonons nothing is absorbed between the two.", "The transition across r²SCAN+rVV10's least direct gap, at A, is weak: its Kane energy 2|p|²/m is 0.06 eV, as a mean over polarisations (0.08 across c and 0.01 along c). Several states lie at each end, and the Kane energy is summed over those at one end. The first transition at that point whose mean Kane energy is 1 eV or more lies 0.83 eV higher.", "Some polarisation reaches 1 per μm at 1.56 eV, and at 2.19 eV all of them do, a spread of 0.64 eV. By axis, it is first reached at 1.56 eV across c and 2.19 eV along c. In between, the strongest absorption falls back to 1.6 per μm, at 1.88 eV.", "Up to 8 eV, the mean ε₂, smoothed, has peaks of 16 at 2.9 eV and 9.7 at 6.0 eV.", "Light of 589 nm lies above the direct gap, so the index there is the real part of a complex one, which we haven't tested and which can change fast with the wavelength. The mean index rises by 0.6837 from 656 to 486 nm, for an Abbe number of 4.2, which doesn't count, since the crystal absorbs at or near those wavelengths.", "Sunlight (AM1.5G) offers 38.5 mA/cm² above the band gap of 1.23 eV, of which a film 500 nm thick on a mirror, with no reflection at its front, absorbs 24.6 by direct transitions. With only the radiative loss of a perfect absorber with that gap, a film's efficiency would be 21.0%.", "Spin–orbit coupling, which is left out, narrows the least direct gap by 0.18 eV, and may move the onsets by as much. The absorption at 589 nm could then be much stronger.", "The remaining notes are on the crystal's structure and ground state.", "At its size, the gap in r²SCAN+rVV10 is typically 20 to 40% too narrow, by our tests, and can be under half the real one."]}, "run_times": {"this_property": ["HSE06 single point with band energies (12 atoms, 80 k-points, bands at 1 k-point): 58 s on 16 vCPUs (AMD EPYC).", "r²SCAN+rVV10 single point with independent-particle optics, 2 runs (12 atoms, 150 k-points): 39 s (1 k-point for the optics, 39 empty bands) and 22 min (75 empty bands) on 4 vCPUs (AMD EPYC).", "Together these used 1.7 vCPU-hours."]}}